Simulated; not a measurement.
{"material": "amorphous Er₀.₅Sc₀.₅O₀.₉₁N₀.₃₉ on GaAs", "family": "amorphous insulators on silicon, germanium and other cubic channels", "design": {"channel": "GaAs", "host": "Sc", "guest": "Er", "share": 0.5, "nitrogen": 0.3}, "what": "one cell of amorphous Er₀.₅Sc₀.₅O₀.₉₁N₀.₃₉", "formula": "Er23Sc23N18O42", "method": "Quenched from the melt with the learned potential PET-MAD, which also gave the vibrations, and relaxed with its cell in r²SCAN (our DFT code). The gap with vibrations is from one snapshot, so its difference from the gap at rest is noisy. A gap is at Γ. It passes over one filled level for every 20 anions, and up to as many empty ones that are spread over fewer than ten atoms. The optical permittivity is from r²SCAN in VASP.", "check_against_measurements": {"summary": "This method failed its check, against internal photoemission from one group on 12 channels and photoemission from seven groups on silicon. Between channels, a change in the insulator's conduction edge over the channel's valence edge was 0.68 eV off (root mean square), where 0.5 was allowed and predicting no change gives 0.70. A change of insulator was 0.69 eV off for electrons, against 0.64, and 0.87 for holes, against 0.92. Without silica, both were about twice as far off as predicting no change. Against internal photoemission, the conduction edges of insulators other than silica lay 0.5 eV too low on silicon, on average, and 0.5 eV too high on germanium. Barriers for holes were 0.7 eV too high on average, and Al₂O₃'s and HfO₂'s on silicon 0.9 to 2.3 eV too high. Nine of the alloy channels weren't compared, SiGe among them. The channel's gap, which the barrier for electrons subtracts, is unchecked, as are the density, the permittivity and the bonds.", "properties": {}}, "known_limit": "Where our DFT code holds a lanthanide's 4f shell in the core, it uses pslibrary's PAW files with an added f projector. That projector was set by agreement with VASP, so a repeat in VASP isn't wholly independent.", "caveats": ["The learned potential treated Er as Y. DFT has Er with its 4f shell in the core, so the edges leave out any 4f levels.", "By our own rule, a cell is partly crystallised if its cations' strongest Bragg peak is over half a perfect crystal's. Glassy ones have 0.15 to 0.4 of it, and some lie between.", "The hybrid's gaps of these glasses can miss those of real films by about 2 eV either way. Silica's is 9.9 eV against a measured 8.9 (Afanas'ev and Stesmans, 2000)."], "quench_ps": 13.8, "partly_crystallised": false, "density_g_cm3": 6.455, "optical_permittivity_zz": 4.752, "gap_ev": {"r2scan": 2.652, "hse06": 3.403, "dielectric_dependent_pbe0": 3.835, "dielectric_dependent_pbe0_with_vibrations": 3.745}, "cations": {"Er": {"anions_around": 5.739, "median_bond_angstrom": 2.268}, "Sc": {"anions_around": 5.304, "median_bond_angstrom": 2.124}}, "largest_force_left_ev_angstrom": 0.041, "structure_from_learned_potential": {"lattice_angstrom": [[11.576, 0.0, 0.0], [0.0, 11.576, 0.0], [0.0, 0.0, 11.576]], "sites_fractional": [["O", 0.0545, 0.8025, 0.5526], ["Sc", 0.8763, 0.5267, 0.2326], ["O", 0.0166, 0.3473, 0.6008], ["Sc", 0.2864, 0.8563, 0.9002], ["O", 0.5699, 0.0244, 0.5804], ["O", 0.539, 0.2789, 0.1793], ["Er", 0.3805, 0.3197, 0.3043], ["Er", 0.5543, 0.8475, 0.4432], ["Sc", 0.6737, 0.3309, 0.2838], ["Er", 0.6738, 0.322, 0.7577], ["Er", 0.1838, 0.5393, 0.3416], ["Er", 0.5475, 0.3653, 0.0111], ["Er", 0.2248, 0.0689, 0.089], ["N", 0.3814, 0.7054, 0.9213], ["O", 0.563, 0.5236, 0.1209], ["O", 0.1231, 0.1345, 0.4234], ["Er", 0.3926, 0.9953, 0.659], ["N", 0.1557, 0.0012, 0.9091], ["O", 0.7294, 0.869, 0.3778], ["Sc", 0.0189, 0.617, 0.9458], ["O", 0.7483, 0.6574, 0.1885], ["O", 0.2754, 0.2099, 0.9518], ["Sc", 0.3907, 0.2889, 0.8077], ["Er", 0.0536, 0.2806, 0.3185], ["O", 0.853, 0.8783, 0.0274], ["O", 0.0109, 0.2417, 0.8507], ["N", 0.8912, 0.9981, 0.5186], ["Sc", 0.5971, 0.623, 0.2622], ["O", 0.7437, 0.4799, 0.3549], ["Sc", 0.1671, 0.1541, 0.8274], ["Sc", 0.7871, 0.618, 0.7065], ["Er", 0.5257, 0.0875, 0.2171], ["O", 0.5542, 0.6581, 0.4282], ["Sc", 0.5116, 0.8382, 0.0283], ["O", 0.3381, 0.1503, 0.2249], ["O", 0.9706, 0.7973, 0.3156], ["N", 0.9013, 0.6137, 0.5788], ["O", 0.8277, 0.1706, 0.9763], ["Er", 0.3813, 0.6003, 0.0901], ["Sc", 0.7689, 0.0322, 0.0525], ["Sc", 0.7834, 0.8425, 0.8481], ["N", 0.9363, 0.9296, 0.8016], ["Sc", 0.7976, 0.075, 0.3713], ["Sc", 0.0677, 0.6371, 0.6095], ["O", 0.2957, 0.447, 0.1944], ["Sc", 0.9407, 0.1725, 0.5686], ["O", 0.8873, 0.2349, 0.4083], ["Er", 0.7182, 0.599, 0.0039], ["N", 0.5978, 0.9987, 0.0648], ["N", 0.0027, 0.4703, 0.3415], ["Er", 0.221, 0.3677, 0.0364], ["N", 0.2378, 0.6872, 0.22], ["O", 0.4319, 0.9512, 0.3357], ["Sc", 0.337, 0.8381, 0.2233], ["N", 0.4929, 0.7458, 0.1804], ["O", 0.8134, 0.3869, 0.1495], ["O", 0.6373, 0.7497, 0.9245], ["N", 0.0621, 0.448, 0.9572], ["N", 0.3775, 0.4366, 0.9375], ["N", 0.7176, 0.0063, 0.8324], ["Er", 0.5489, 0.2058, 0.5132], ["N", 0.649, 0.1626, 0.3517], ["N", 0.7252, 0.7883, 0.6703], ["O", 0.0888, 0.2415, 0.1334], ["O", 0.1035, 0.5839, 0.769], ["O", 0.3711, 0.1769, 0.4672], ["Er", 0.0639, 0.942, 0.403], ["Er", 0.821, 0.828, 0.2139], ["Er", 0.5176, 0.7567, 0.7653], ["Sc", 0.0158, 0.9059, 0.9522], ["N", 0.542, 0.2313, 0.8714], ["O", 0.3488, 0.92, 0.0658], ["Er", 0.9419, 0.309, 0.028], ["Sc", 0.0928, 0.7607, 0.1739], ["O", 0.967, 0.6384, 0.1168], ["Er", 0.2101, 0.2525, 0.5687], ["O", 0.6906, 0.4448, 0.9042], ["Er", 0.8732, 0.4404, 0.4943], ["O", 0.5103, 0.3343, 0.6531], ["O", 0.8575, 0.6508, 0.8705], ["O", 0.4381, 0.8196, 0.5888], ["Er", 0.0813, 0.9369, 0.685], ["Sc", 0.7297, 0.0041, 0.6531], ["O", 0.3109, 0.1561, 0.7127], ["Er", 0.3081, 0.5611, 0.807], ["O", 0.2352, 0.8227, 0.7221], ["N", 0.1783, 0.9433, 0.2439], ["Sc", 0.559, 0.0572, 0.8943], ["O", 0.2397, 0.9437, 0.5105], ["O", 0.4484, 0.594, 0.6882], ["O", 0.531, 0.3767, 0.4044], ["O", 0.7126, 0.4737, 0.6337], ["Sc", 0.8761, 0.1124, 0.8204], ["O", 0.2207, 0.3578, 0.4041], ["O", 0.8401, 0.0242, 0.2142], ["O", 0.0851, 0.1225, 0.6645], ["Er", 0.5448, 0.5077, 0.5497], ["Sc", 0.0642, 0.4, 0.775], ["Er", 0.8559, 0.7963, 0.5107], ["N", 0.4458, 0.9311, 0.83], ["N", 0.7938, 0.1815, 0.6733], ["O", 0.2267, 0.3667, 0.7378], ["Sc", 0.2751, 0.7776, 0.5604], ["O", 0.214, 0.6207, 0.5134], ["O", 0.1136, 0.767, 0.9873], ["Sc", 0.2863, 0.0546, 0.3694]]}, "structure_after_r2scan": {"lattice_angstrom": [[11.365, 0.273, 0.257], [0.273, 11.597, -0.049], [0.257, -0.049, 11.342]], "sites_fractional": [["O", 0.0453, 0.8218, 0.5586], ["Sc", 0.9137, 0.5157, 0.1785], ["O", 0.0057, 0.3475, 0.5954], ["Sc", 0.2823, 0.8487, 0.9065], ["O", 0.5687, 0.0323, 0.5767], ["O", 0.5378, 0.2725, 0.1772], ["Er", 0.3747, 0.3142, 0.3015], ["Er", 0.5735, 0.8536, 0.452], ["Sc", 0.663, 0.3454, 0.2818], ["Er", 0.6719, 0.3299, 0.7534], ["Er", 0.1782, 0.5414, 0.3419], ["Er", 0.5371, 0.3624, 0.0131], ["Er", 0.2372, 0.0735, 0.0911], ["N", 0.3945, 0.7008, 0.9219], ["O", 0.5603, 0.5121, 0.1388], ["O", 0.1118, 0.1426, 0.4335], ["Er", 0.3927, 0.9981, 0.6516], ["N", 0.1649, 0.0033, 0.8913], ["O", 0.7235, 0.7638, 0.367], ["Sc", 0.0124, 0.6325, 0.9559], ["O", 0.7625, 0.6284, 0.1642], ["O", 0.2677, 0.218, 0.9538], ["Sc", 0.3844, 0.2997, 0.8044], ["Er", 0.0586, 0.2872, 0.3186], ["O", 0.8469, 0.8602, 0.0204], ["O", 0.9961, 0.2623, 0.8516], ["N", 0.8636, 0.0055, 0.4971], ["Sc", 0.6114, 0.6309, 0.2732], ["O", 0.7049, 0.4917, 0.3826], ["Sc", 0.1653, 0.1667, 0.8245], ["Sc", 0.793, 0.6213, 0.7038], ["Er", 0.5433, 0.0854, 0.2242], ["O", 0.4967, 0.6683, 0.4296], ["Sc", 0.5098, 0.8443, 0.0175], ["O", 0.3457, 0.1439, 0.224], ["O", 0.9742, 0.825, 0.3185], ["N", 0.9243, 0.6147, 0.5829], ["O", 0.9054, 0.0972, 0.9958], ["Er", 0.386, 0.6, 0.097], ["Sc", 0.7565, 0.0116, 0.0386], ["Sc", 0.7936, 0.8406, 0.8383], ["N", 0.9515, 0.9184, 0.7974], ["Sc", 0.8034, 0.0997, 0.3517], ["Sc", 0.0875, 0.6668, 0.633], ["O", 0.288, 0.4446, 0.193], ["Sc", 0.935, 0.1807, 0.5617], ["O", 0.8881, 0.251, 0.4012], ["Er", 0.6912, 0.6005, 0.9974], ["N", 0.5754, 0.0104, 0.0501], ["N", 0.0006, 0.4759, 0.3247], ["Er", 0.2064, 0.3782, 0.04], ["N", 0.251, 0.6913, 0.2305], ["O", 0.4495, 0.9502, 0.3426], ["Sc", 0.3564, 0.8339, 0.2341], ["N", 0.5108, 0.7435, 0.1664], ["O", 0.8126, 0.359, 0.1641], ["O", 0.6398, 0.7566, 0.91], ["N", 0.0207, 0.4613, 0.0162], ["N", 0.3655, 0.4436, 0.9367], ["N", 0.7288, 0.0115, 0.8394], ["Er", 0.5368, 0.2147, 0.5174], ["N", 0.6488, 0.181, 0.3599], ["N", 0.7264, 0.7924, 0.6591], ["O", 0.0948, 0.2325, 0.1366], ["O", 0.103, 0.5773, 0.7938], ["O", 0.3661, 0.1836, 0.4629], ["Er", 0.0648, 0.9515, 0.4205], ["Er", 0.8302, 0.7989, 0.2055], ["Er", 0.5246, 0.7624, 0.7603], ["Sc", 0.0129, 0.929, 0.9577], ["N", 0.5384, 0.2376, 0.8652], ["O", 0.3386, 0.9057, 0.0681], ["Er", 0.9398, 0.2817, 0.0375], ["Sc", 0.1108, 0.7853, 0.1825], ["O", 0.9809, 0.6745, 0.1368], ["Er", 0.2005, 0.2525, 0.5659], ["O", 0.6828, 0.4375, 0.9096], ["Er", 0.8754, 0.4567, 0.4809], ["O", 0.512, 0.3527, 0.6516], ["O", 0.8532, 0.6437, 0.8725], ["O", 0.4553, 0.8293, 0.5945], ["Er", 0.1169, 0.9304, 0.6944], ["Sc", 0.733, 0.0146, 0.6418], ["O", 0.3135, 0.164, 0.707], ["Er", 0.3068, 0.581, 0.8095], ["O", 0.2335, 0.7663, 0.7169], ["N", 0.1886, 0.9511, 0.2572], ["Sc", 0.553, 0.0615, 0.882], ["O", 0.2419, 0.963, 0.5299], ["O", 0.4386, 0.6062, 0.6661], ["O", 0.5073, 0.3795, 0.4062], ["O", 0.7202, 0.4812, 0.6353], ["Sc", 0.8937, 0.1016, 0.811], ["O", 0.2108, 0.3603, 0.4062], ["O", 0.7594, 0.993, 0.2193], ["O", 0.0629, 0.1161, 0.676], ["Er", 0.5603, 0.504, 0.5321], ["Sc", 0.0409, 0.4093, 0.7633], ["Er", 0.8658, 0.7889, 0.5002], ["N", 0.4428, 0.9288, 0.8258], ["N", 0.7908, 0.1835, 0.6765], ["O", 0.2027, 0.3554, 0.741], ["Sc", 0.3506, 0.7055, 0.5527], ["O", 0.2127, 0.6092, 0.5168], ["O", 0.1176, 0.7832, 0.9903], ["Sc", 0.2904, 0.0506, 0.3746]]}, "run_times": ["r²SCAN and HSE06 on the channel's crystal in our DFT code (8 atoms): 46 s on 16 vCPUs (Intel Xeon).", "melt, quench and vibrations of the glass with PET-MAD, 6 runs (106 atoms): 970 to 2,035 s each on 4 vCPUs (Intel Xeon).", "r²SCAN relaxation of the glass in our DFT code, 6 runs (106 atoms): 357 to 1,225 s each on 16 vCPUs (AMD EPYC, Intel Xeon).", "levels of the glass in our DFT code, once with HSE06 and twice with dielectric-dependent PBE0, 6 runs (106 atoms): 338 to 876 s each on 16 vCPUs (AMD EPYC, Intel Xeon).", "melt and quench of the insulator on the channel with PET-MAD, 10 runs (232 atoms): 722 to 2,014 s each on 16 vCPUs (AMD EPYC, Intel Xeon).", "r²SCAN relaxation of the stack in our DFT code, 10 runs (232 atoms): 380 to 943 s each on 16 vCPUs (AMD EPYC, Intel Xeon)."]}